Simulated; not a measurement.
{"formula": "BeNH", "space_group": "P4/nmm", "property": "effective masses", "method": {"name": "r²SCAN+rVV10 without spin–orbit coupling or phonons, as the bare bands' conductivity masses, averaged over each edge's carriers at 300 K", "program": "The DFT code and BoltzTraP2 26.3.1", "known_error": "In our tests against HSE06 with spin–orbit coupling, r²SCAN's mean masses were 8% off for the electrons of 12 semiconductors and 13% off for the holes of nine, which were mostly too light."}, "notes": ["A carrier's mass is the harmonic mean over directions.", "The distance to the next band is the least at one k-point, among the states within 0.1 eV of the edge.", "The remaining notes are on the crystal's structure and ground state.", "The gap in r²SCAN+rVV10 is typically 20 to 30% too narrow, by our tests."], "structure": {"origin_choice": 2, "cell": {"a": 3.064, "c": 4.52}, "sites": [["Be", "2a", 0.75, 0.25, 0], ["N", "2c", 0.25, 0.25, 0.179], ["H", "2c", 0.25, 0.25, 0.4032]], "relaxed_in": "r²SCAN+rVV10", "starting_structure": "a calculated one from the Open Quantum Materials Database"}, "values": {"electron_mass_mₑ": 0.51, "electron_masses_by_direction_mₑ": {"in the ab plane": 0.46, "along c": 0.68}, "electron_density_of_states_mass_mₑ": 0.52, "effective_density_of_conduction_states_at_300_K_per_cm3": 9.3e+18, "conduction_bottom_at": "Γ", "distance_to_the_next_conduction_band_eV": 1.04, "hole_mass_mₑ": 1.3, "hole_masses_by_direction_mₑ": {"in the ab plane": 0.98, "along c": 4.2}, "hole_density_of_states_mass_mₑ": 2.7, "effective_density_of_valence_states_at_300_K_per_cm3": 1.1e+20, "valence_top_at": "Γ", "distance_to_the_next_valence_band_eV": 0.0}, "ground_state": {"method": "r²SCAN+rVV10", "program": "dft", "energy_above_hull_meV_per_atom": 0, "magnetic_order": "none"}, "notes_on_the_results": {"notes": ["Two bands meet at the valence top, to within 5 meV."]}, "run_times": {"this_property": ["r²SCAN+rVV10 single point with band energies, 5 runs (6 atoms, 192 k-points): from 5 s (bands at 126 k-points) to 6 s (bands at 247 k-points) on 4 vCPUs (AMD EPYC), summing to 26 s.", "BoltzTraP2, band interpolation and Boltzmann transport (6 atoms, 3 bands, 522 irreducible k-points): 9 s on 4 vCPUs (AMD EPYC).", "Together these used 2.3 vCPU-minutes."]}}